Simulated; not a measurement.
{"formula": "La2Cu2Al", "space_group": "C2/c", "property": "relaxed structure and formation energy", "method": {"name": "r²SCAN", "program": "dft", "known_error": "On alloys and other crystals with few anions or none in our tests, it missed measured formation enthalpies by 0.05 eV per atom and volumes by 1.5% on average. Its competing phases and elements may have used any of our builds. Put on one zero, their energies agreed within 0.13 meV per atom in nine of ten, but about one magnetic run in fifty ended in another state."}, "notes": ["A learned potential took the relaxation's first steps, and DFT finished it. No distortion of lower symmetry was looked for, except any that an order of spins or orbitals brings, so the crystal may be unstable against one.", "The hull is built from a list of measured and predicted phases of these elements, in the same method. Most of those were relaxed by a learned potential and then loosely by DFT, which in a few left the potential's cell as it was.", "In our tests the cohesive energies of 22 transition metals missed by 0.4 eV per atom on average, and a compound carries its elements' errors in proportion.", "The states at the Fermi level are averaged over about 0.1 eV.", "The formation energy is relative to double hcp La, fcc Cu and fcc Al."], "structure": {"cell": {"a": 9.94, "b": 5.732, "c": 8.211, "beta": 105.33}, "sites": [["La", "8f", 0.1476, 0.1557, 0.1508], ["Cu", "8f", 0.1365, 0.3627, 0.4975], ["Al", "4e", 0, 0.6449, 0.25]], "relaxed_in": "r²SCAN", "before_relaxation": {"source": "a calculated one from the Alexandria database", "space_group": "C2/c", "cell": {"a": 10.048, "b": 5.778, "c": 8.073, "beta": 104.38}, "sites": [["La", "8f", 0.1485, 0.1475, 0.1523], ["Cu", "8f", 0.1335, 0.3641, 0.4993], ["Al", "4e", 0, 0.6444, 0.25]]}}, "values": {"formation_energy_eV_per_atom": -0.286, "energy_above_hull_meV_per_atom": 17, "cohesive_energy_eV_per_atom": 4.13, "band_gap_eV": 0.0, "states_at_fermi_level_per_eV_per_atom": 0.67, "unenhanced_sommerfeld_coefficient_mJ_per_K2_per_mol_of_atoms": 1.58, "density_g_per_cm3": 6.36, "volume_Å3_per_atom": 22.56, "magnetic_order": "none", "dimensions_of_bonding": 3, "is_polar": false, "nearest_neighbours_Å": {"Cu–Cu": 2.59, "Cu–Al": 2.67, "La–Cu": 3.01}, "neighbours": {"La": "6 Cu at 3.01 to 3.22 Å, 4 Al at 3.36 to 3.47 Å and 5 La at 3.64 to 3.76 Å", "Cu": "2 Cu at 2.59 and 3.15 Å, 2 Al at 2.67 and 2.76 Å and 6 La at 3.01 to 3.22 Å", "Al": "4 Cu (2 at 2.67 and 2 at 2.76 Å) and 8 La at 3.36 to 3.47 Å [distorted icosahedron]"}, "lowest_mixture_of_other_formulas": [{"formula": "LaCu2", "space_group": "P6/mmm", "share_of_atoms": 0.6, "formation_energy_eV_per_atom": -0.195, "structure_is_from": "the Materials Project"}, {"formula": "LaAl", "space_group": "Cmcm", "share_of_atoms": 0.4, "formation_energy_eV_per_atom": -0.466, "structure_is_from": "the Materials Project"}], "energy_above_that_mixture_meV_per_atom": 17}, "notes_on_the_results": {"notes": ["Another structure of this formula, one from Alexandria in space group Immm, lies 7 meV per atom below the crystal. That structure has a formation energy of −0.293 eV per atom and 22.6 Å³ per atom, and is listed with 5 atoms in its primitive cell. On its own mesh of k-points, that structure's gap is zero in r²SCAN.", "No lower state came from starting with parallel or opposed spins."]}, "run_times": {"relaxation_and_ground_state": ["The learned potential PET-MAD, first guess at the structure, which DFT may not use (10 atoms): 11 s on 4 vCPUs (AMD EPYC).", "r²SCAN single point, 2 runs (10 atoms): 15 s (144 k-points, light settings) and 25 s (48 k-points, spin-polarised) on 4 vCPUs (AMD EPYC).", "r²SCAN single point, 9 runs: from 10 s (10 atoms, 144 k-points, spin-polarised, light settings) to 22 s (20 atoms, 72 k-points, spin-polarised, light settings) on 16 vCPUs (AMD EPYC), summing to 2.2 min.", "r²SCAN relaxation (10 atoms, 192 k-points, 6 steps): 19 s on 16 vCPUs (AMD EPYC).", "r²SCAN single point with band energies (10 atoms, 200 k-points, bands at 297 k-points): 27 s on 16 vCPUs (AMD EPYC).", "Together these used 51 vCPU-minutes."]}}